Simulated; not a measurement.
{"formula": "Cu2PdSiS4", "space_group": "I-42m", "property": "Bader charges", "method": {"name": "r²SCAN, with Bader's analysis of the density", "program": "our DFT code", "known_error": "In our tests on over 100 crystals, our DFT code's and VASP's mean charges of an element differed by 0.01 e in the median, and by about 0.3 e at most, in perchlorates, where our DFT code's match a calculation with all the electrons."}, "notes": ["A Bader charge is not an oxidation state: in a salt it's usually smaller, and in an alloy it also counts how the atoms share the space.", "Our own script averages the atoms' charges, and gives any maximum of the density on a bond between two like atoms of a non-metal or metalloid to those atoms.", "Electrons between the atoms, as in an electride, count as an atom's unless the density has a maximum there."], "values": {"mean_charges_e": {"Cu": 0.6, "Pd": 0.33, "Si": 2.63, "S": -1.04}, "mean_basin_volumes_Å3": {"Cu": 13.1, "Pd": 19.5, "Si": 5.9, "S": 23.0}}, "structure": {"cell": {"a": 5.411, "c": 9.807}, "sites": [["Cu", "4d", 0, 0.5, 0.25], ["Pd", "2a", 0, 0, 0], ["Si", "2b", 0, 0, 0.5], ["S", "8i", 0.2296, 0.2296, 0.3766]], "relaxed_in": "r²SCAN", "starting_structure": "a calculated one from the Alexandria database"}, "ground_state": {"method": "r²SCAN", "program": "our DFT code", "energy_above_hull_meV_per_atom": 88, "magnetic_order": "none"}, "run_times": {"this_property": ["Our DFT code, r²SCAN single point with Bader charges (8 atoms, 600 k-points): 37 s on 4 vCPUs (Intel Xeon)."]}}